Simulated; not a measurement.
{"formula": "La2ScAu4Al3", "space_group": "P-4m2", "property": "Bader charges", "method": {"name": "r²SCAN, with Bader's analysis of the density", "program": "our DFT code", "known_error": "In our tests on over 100 crystals, our DFT code's and VASP's mean charges of an element differed by 0.01 e in the median, and by about 0.3 e at most, in perchlorates, where our DFT code's match a calculation with all the electrons."}, "notes": ["Sites are numbered by element in the order of the structure's list, and are given only where an element's atoms differ by 0.05 e or more.", "A Bader charge is not an oxidation state: in a salt it's usually smaller, and in an alloy it also counts how the atoms share the space.", "Our own script averages the atoms' charges, and gives any maximum of the density on a bond between two like atoms of a non-metal or metalloid to those atoms.", "Electrons between the atoms, as in an electride, count as an atom's unless the density has a maximum there.", "The values leave out spin–orbit coupling."], "structure": {"cell": {"a": 4.535, "c": 10.557}, "sites": [["La", "2g", 0, 0.5, 0.2632], ["Sc", "1a", 0, 0, 0], ["Au", "1c", 0.5, 0.5, 0.5], ["Au", "1d", 0, 0, 0.5], ["Au", "2g", 0, 0.5, 0.8601], ["Al", "1b", 0.5, 0.5, 0], ["Al", "2g", 0, 0.5, 0.6236]], "relaxed_in": "r²SCAN", "starting_structure": "a calculated one from the Alexandria database"}, "values": {"mean_charges_e": {"La": 1.56, "Sc": 1.52, "Au": -2.25, "Al": 1.46}, "charges_of_unlike_sites_e": {"Au1": -1.85, "Au2": -1.81, "Au3": -2.68, "Al1": 1.17, "Al2": 1.6}, "mean_basin_volumes_Å3": {"La": 23.1, "Sc": 11.9, "Au": 32.1, "Al": 10.2}}, "ground_state": {"method": "r²SCAN", "program": "our DFT code", "energy_above_hull_meV_per_atom": 42, "magnetic_order": "none"}, "run_times": {"this_property": ["Our DFT code, r²SCAN single point with Bader charges (10 atoms, 384 k-points): 38 s on 4 vCPUs (AMD EPYC)."]}}